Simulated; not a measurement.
{"formula": "As2Se3", "space_group": "C2/m", "property": "quasiparticle band gap", "method": {"name": "G₀W₀ from r²SCAN, without phonons or spin–orbit coupling, but for the values that name the coupling", "program": "dft", "known_error": "In our tests on 44 semiconductors without heavy atoms, none an oxide, G₀W₀ from r²SCAN missed the measured band gap by 0.15 eV on average, and was more often too wide."}, "notes": ["For the gap with spin–orbit coupling, each band edge is moved as the coupling moves it in r²SCAN.", "The DFT code gives the quasiparticle levels, and our own scripts extrapolate them in plane waves and k-points and interpolate them onto a denser mesh of k-points.", "Coordinates of k are in the reciprocal axes of the conventional cell.", "The remaining notes are on the crystal's structure and ground state.", "The measured crystal that matches it was made under high pressure, and may be only metastable at normal pressure.", "A real form can lie above another if it is made at high pressure or temperature. DFT can also misrank two forms, as r²SCAN puts rutile above anatase, and hcp Co above bcc."], "caution": "Some of these results are doubtful; see the notes after them.", "structure": {"cell": {"a": 13.679, "b": 3.734, "c": 9.503, "beta": 94.74}, "sites": [["As", "4i", 0.1154, 0, 0.4328], ["As", "4i", 0.2955, 0, 0.8623], ["Se", "4i", 0.1309, 0, 0.9661], ["Se", "4i", 0.2728, 0, 0.3346], ["Se", "4i", 0.4665, 0, 0.7111]], "relaxed_in": "r²SCAN+rVV10", "starting_structure": "a measured one from the Crystallography Open Database"}, "values": {"band_gap_eV": 1.09, "gap_type": "indirect, but nearly direct", "valence_top_at": "near k = (0, 0.13, 0.01)", "conduction_bottom_at": "zone-boundary point k = (1, 0, −0.5)", "least_direct_gap_eV": 1.1, "least_direct_gap_at": "near k = (0.11, 0, 0.29)", "numerical_error_eV": 0.07, "quasiparticle_weight_at_valence_top": 0.75, "quasiparticle_weight_at_conduction_bottom": 0.76, "gap_between_the_same_states_in_r²SCAN_eV": 0.78, "gap_between_the_same_states_with_bare_exchange_eV": 5.1, "band_gap_with_spin_orbit_eV": 1.05, "conduction_bottom_with_spin_orbit_at": "near k = (0.38, 0, −0.45)", "least_direct_gap_with_spin_orbit_eV": 1.08}, "measured": ["Measured on As2Se3 (amorphous): optical gap 1.8 eV (approximate).", "Measured on As2Se3 (amorphous): optical gap 1.76 eV (300 K, liquid quenched).", "Measured on As2Se3 (amorphous): optical gap 1.8 eV (300 K, optical absorption).", "Measured on As2Se3 (phase not stated): smallest direct gap 2.2 eV (single crystal, optical absorption and photoconduction).", "Measured on As2Se3 (phase not stated): smallest direct gap 2.0 eV (single crystal, 300 K, optical absorption)."], "ground_state": {"method": "r²SCAN+rVV10", "program": "dft", "energy_above_hull_meV_per_atom": 14, "band_gap_eV": 0.77, "magnetic_order": "none"}, "notes_on_the_results": {"notes": ["G₀W₀ starts from r²SCAN without rVV10, whose gap on this structure is 0.78 eV.", "Other k-points, in another valley or along a flat band, lie so near an edge in energy that whether the gap is direct is too close to tell. Taken at face value, the valence band is 0.01 eV lower at a point near k = (0.92, 0.18, 0) than at a point near k = (0, 0.13, 0.01), and the conduction band is about as high at a point near k = (0.02, 0, 0.34) as at the zone-boundary point k = (1, 0, −0.5).", "In r²SCAN+rVV10 the valence-band top is at a point near k = (0.92, 0.18, 0), where G₀W₀'s band is too near its own top to tell which is higher.", "On 24 k-points, with the screening and the empty bands cut off at 100 eV, G₀W₀'s gap is an unconverged 0.99 eV. Extrapolating the mesh, from 10 and 24 points, changes that by +0.05 eV. Extrapolating the basis, by runs with harder PAW files and cutoffs of up to 260 eV on a coarser mesh, and by a remainder that is fitted to higher cutoffs in small cells, changes it by +0.05 eV. An edge lies between the mesh's points, where the correction is interpolated. The numerical error is about ±0.07 eV, mostly from the basis.", "Spin–orbit coupling changes r²SCAN's gap by under 0.02 eV.", "The remaining notes are on the crystal's structure and ground state.", "The crystal lies 14 meV per atom above another structure of this formula, a measured one (COD 9011471) in space group P2_1/c, whose strongest bonds, judged by their lengths, form layers."]}, "run_times": {"this_property": ["G₀W₀@r²SCAN quasiparticle energies with their ground state, 4 runs (10 atoms): from 8 s (3 k-points, 627 bands, 100 eV screening cutoff) to 21 s (3 k-points, 1,242 bands, 165 eV screening cutoff) on 4 vCPUs (AMD EPYC), summing to 59 s.", "G₀W₀@r²SCAN quasiparticle energies with their ground state, 2 runs (10 atoms): 14 s (24 k-points, 627 bands, 100 eV screening cutoff) and 53 s (3 k-points, 2,380 bands, 260 eV screening cutoff) on 16 vCPUs.", "r²SCAN+rVV10 single point with band energies, 2 runs (10 atoms, 108 k-points): 4 s (bands at 5 k-points) and 7 s (bands at 8 k-points) on 16 vCPUs.", "r²SCAN single point, 2 runs (10 atoms): 6 s (40 k-points) and 14 s (160 k-points) on 4 vCPUs (AMD EPYC).", "r²SCAN single point with band energies, 2 runs (10 atoms, 108 k-points): 7 s (bands at 67 k-points) and 11 s (bands at 157 k-points) on 16 vCPUs (AMD EPYC).", "r²SCAN single point with band energies, 5 runs (10 atoms, 108 k-points): from 9 s (bands at 10 k-points) to 18 s (bands at 55 k-points) on 4 vCPUs, summing to 65 s.", "r²SCAN+SOC single point with band energies (10 atoms, 81 k-points, with a search for the band edges over many further k-points): 4 s on one H100 GPU.", "Together these used 35 vCPU-minutes and 4 s of an H100."]}}